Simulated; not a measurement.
{"formula": "Y4Pd12In", "space_group": "Im-3m", "property": "Bader charges", "method": {"name": "r²SCAN, with Bader's analysis of the density", "program": "our DFT code", "known_error": "In our tests on over 100 crystals, our DFT code's and VASP's mean charges of an element differed by 0.01 e in the median, and by about 0.3 e at most, in perchlorates, where our DFT code's match a calculation with all the electrons."}, "notes": ["Sites are numbered by element in the order of the structure's list, and are given only where an element's atoms differ by 0.05 e or more.", "A Bader charge is not an oxidation state: in a salt it's usually smaller, and in an alloy it also counts how the atoms share the space.", "Our own script averages the atoms' charges, and gives any maximum of the density on a bond between two like atoms of a non-metal or metalloid to those atoms.", "Electrons between the atoms, as in an electride, count as an atom's unless the density has a maximum there."], "structure": {"cell": {"a": 8.494}, "sites": [["Y", "8c", 0.25, 0.25, 0.25], ["Pd", "12d", 0.25, 0, 0.5], ["Pd", "12e", 0.3008, 0, 0], ["In", "2a", 0, 0, 0]], "relaxed_in": "r²SCAN", "starting_structure": "a calculated one from the Alexandria database"}, "values": {"mean_charges_e": {"Y": 1.79, "Pd": -0.64, "In": 0.49}, "charges_of_unlike_sites_e": {"Pd1": -0.57, "Pd2": -0.71}, "mean_basin_volumes_Å3": {"Y": 14.4, "Pd": 19.4, "In": 16.1}}, "ground_state": {"method": "r²SCAN", "program": "our DFT code", "energy_above_hull_meV_per_atom": 23, "magnetic_order": "none"}, "run_times": {"this_property": ["Our DFT code, r²SCAN single point with Bader charges (17 atoms, 7×7×7 k-mesh): 33 s on 4 vCPUs (Intel Xeon)."]}}